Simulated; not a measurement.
{"series": "Wet etching of Si(OH)₂F–OSi(OH)₃, with 4 further water molecules", "what_changes": "the etchant", "about": "These values are gathered from the members' own records, and the series may have further members that aren't given here. A pair of members is compared in the methods that have both. The methods disagree on it if two put it in opposite orders, each by more than any stated margin, and it's otherwise too close to tell if one is within that margin. Signs are counted likewise. A percentage is null where the mean size is within the margin. Agreement between methods doesn't show that they're right.", "quantities": [{"quantity": "the free-energy barrier at 25 °C, in kJ/mol, as the largest rise from the separate reactants, their complex or an intermediate", "methods_and_checks": ["Each cluster is a free molecule, whose name gives the bond that breaks after a dash, or as atoms 1 and 2 of its SMILES, and one step's rate isn't a film's etch rate. The functionals' values are def2-TZVPD single points by PySCF 2.15.1, in SMD water unless another continuum is named, on B3LYP-D4's structures, which a learned potential proposed, and with B3LYP-D4's vibrations. Any CCSD(T) is Psi4 1.11's DLPNO, with MP2's correction to the basis limit and ωB97M-V's solvation. The separate reactants are the cluster alone, and the etchant with its waters, each at 1 mol/L but for water, which is pure. Every method's barrier is along the path whose top is the lowest found by ωB97M-V, though it may start from a minimum beside that path, and every method's highest free energy is on that same path, which needn't be the lowest by the other methods. These calculations missed their check against measurements. ωB97M-V's barriers are 13 kJ/mol (17%) off on average for molecules in water, and order 49 of 53 clearly different pairs rightly, but its differences are about as far off as the measured ones are large. Against films' etch rates it's 27 kJ/mol (30%) off for Si, Ge and their compounds, and 44 (54%) too low for metals' oxides. It orders only 24 of 35 clear pairs of films rightly, and wrongly makes nitride faster than silica in dilute HF, and Ge slower than Si in H₂O₂.", {"for": ["OH⁻", "H₃O⁺ (hydrolysis)"], "about": "Water's own path also runs in such a bath, so a barrier above water's doesn't mean that this etchant slows the step."}, {"for": ["H₃O⁺ (hydrolysis)"], "about": "H₃O⁺ has to stay beside the bond, and one of its own few waters attacks, so its barrier is probably higher than in a bath. "}], "members": [{"member": "water", "note": "Associative.", "ωB97M-V": 50.3, "PBE0-D3(BJ)": 55.6, "r²SCAN-D4": 50.6, "LC-ωPBE-D3(BJ)": 54.2, "ωB97M-V in C-PCM": 56.9}, {"member": "OH⁻", "note": "Associative.", "ωB97M-V": 35.9, "PBE0-D3(BJ)": 42.0, "r²SCAN-D4": 37.6, "LC-ωPBE-D3(BJ)": 38.5, "ωB97M-V in C-PCM": 45.5}, {"member": "H₃O⁺ (hydrolysis)", "note": "Associative. Its record lists a doubt.", "PBE0-D3(BJ)": 63.7, "r²SCAN-D4": 60.2, "LC-ωPBE-D3(BJ)": 67.7, "ωB97M-V in C-PCM": 76.1}, {"member": "HF", "note": "Associative.", "ωB97M-V": 38.4, "PBE0-D3(BJ)": 42.5, "r²SCAN-D4": 34.4, "LC-ωPBE-D3(BJ)": 47.4, "ωB97M-V in C-PCM": 50.3}, {"member": "F⁻", "note": "Associative.", "ωB97M-V": 64.1, "PBE0-D3(BJ)": 65.7, "r²SCAN-D4": 59.3, "LC-ωPBE-D3(BJ)": 75.3, "ωB97M-V in C-PCM": 60.3}, {"member": "HF₂⁻", "note": "Associative. Its record lists a doubt.", "ωB97M-V": 37.9, "PBE0-D3(BJ)": 48.2, "r²SCAN-D4": 42.6, "LC-ωPBE-D3(BJ)": 47.6}, {"member": "H₃PO₄", "note": "Associative.", "ωB97M-V": 61.6, "PBE0-D3(BJ)": 56.1, "r²SCAN-D4": 53.1, "LC-ωPBE-D3(BJ)": 58.9, "ωB97M-V in C-PCM": 67.4}]}, {"quantity": "the path's highest free energy above the separate reactants at 25 °C, in kJ/mol", "methods_and_checks": ["Each cluster is a free molecule, whose name gives the bond that breaks after a dash, or as atoms 1 and 2 of its SMILES, and one step's rate isn't a film's etch rate. The functionals' values are def2-TZVPD single points by PySCF 2.15.1, in SMD water unless another continuum is named, on B3LYP-D4's structures, which a learned potential proposed, and with B3LYP-D4's vibrations. Any CCSD(T) is Psi4 1.11's DLPNO, with MP2's correction to the basis limit and ωB97M-V's solvation. The separate reactants are the cluster alone, and the etchant with its waters, each at 1 mol/L but for water, which is pure. Every method's barrier is along the path whose top is the lowest found by ωB97M-V, though it may start from a minimum beside that path, and every method's highest free energy is on that same path, which needn't be the lowest by the other methods. These calculations missed their check against measurements. ωB97M-V's barriers are 13 kJ/mol (17%) off on average for molecules in water, and order 49 of 53 clearly different pairs rightly, but its differences are about as far off as the measured ones are large. Against films' etch rates it's 27 kJ/mol (30%) off for Si, Ge and their compounds, and 44 (54%) too low for metals' oxides. It orders only 24 of 35 clear pairs of films rightly, and wrongly makes nitride faster than silica in dilute HF, and Ge slower than Si in H₂O₂.", {"for": ["OH⁻", "H₃O⁺ (hydrolysis)"], "about": "Water's own path also runs in such a bath, so a barrier above water's doesn't mean that this etchant slows the step."}, {"for": ["H₃O⁺ (hydrolysis)"], "about": "H₃O⁺ has to stay beside the bond, and one of its own few waters attacks, so its barrier is probably higher than in a bath. "}], "members": [{"member": "water", "ωB97M-V": 50.3, "PBE0-D3(BJ)": 51.4, "r²SCAN-D4": 44.3, "LC-ωPBE-D3(BJ)": 54.2, "ωB97M-V in C-PCM": 56.9}, {"member": "OH⁻", "ωB97M-V": -0.5, "PBE0-D3(BJ)": 1.4, "r²SCAN-D4": -4.0, "LC-ωPBE-D3(BJ)": 7.0, "ωB97M-V in C-PCM": -4.6}, {"member": "H₃O⁺ (hydrolysis)", "PBE0-D3(BJ)": 63.7, "r²SCAN-D4": 60.2, "LC-ωPBE-D3(BJ)": 67.7, "ωB97M-V in C-PCM": 76.1}, {"member": "HF", "ωB97M-V": 38.4, "PBE0-D3(BJ)": 42.5, "r²SCAN-D4": 34.4, "LC-ωPBE-D3(BJ)": 47.4, "ωB97M-V in C-PCM": 50.3}, {"member": "F⁻", "ωB97M-V": 64.1, "PBE0-D3(BJ)": 60.3, "r²SCAN-D4": 49.4, "LC-ωPBE-D3(BJ)": 75.3, "ωB97M-V in C-PCM": 52.3}, {"member": "HF₂⁻", "ωB97M-V": 37.9, "PBE0-D3(BJ)": 36.1, "r²SCAN-D4": 24.4, "LC-ωPBE-D3(BJ)": 47.6, "ωB97M-V in C-PCM": 28.3}, {"member": "H₃PO₄", "ωB97M-V": 61.6, "PBE0-D3(BJ)": 55.3, "r²SCAN-D4": 49.8, "LC-ωPBE-D3(BJ)": 58.9, "ωB97M-V in C-PCM": 67.4}]}, {"quantity": "the free energy of the whole reaction with the neutral reagent, between separate molecules with no explicit water at 25 °C, in kJ/mol", "methods_and_checks": ["Each cluster is a free molecule, whose name gives the bond that breaks after a dash, or as atoms 1 and 2 of its SMILES, and one step's rate isn't a film's etch rate. The functionals' values are def2-TZVPD single points by PySCF 2.15.1, in SMD water unless another continuum is named, on B3LYP-D4's structures, which a learned potential proposed, and with B3LYP-D4's vibrations. Any CCSD(T) is Psi4 1.11's DLPNO, with MP2's correction to the basis limit and ωB97M-V's solvation. The separate reactants are the cluster alone, and the etchant with its waters, each at 1 mol/L but for water, which is pure.", "Against eight measured equilibria, ωB97M-V's net reactions are 28 kJ/mol (109%) too favourable for the four in which HF replaces a borate's OH, and 6 (47%) off on average for the rest.", {"for": ["HF"], "about": "Against the NBS tables (Wagman et al., J. Phys. Chem. Ref. Data 11, Suppl. 2, 1982), ωB97M-V in SMD hydrates a lone HF 14 kJ/mol (43%) too weakly, and a water 4 kJ/mol (16%) too strongly, which by itself makes the side with HF too high."}], "members": [{"member": "water", "ωB97M-V": 1.9, "PBE0-D3(BJ)": 2.2, "r²SCAN-D4": 1.5, "LC-ωPBE-D3(BJ)": 3.6, "CCSD(T)": 3.9, "ωB97M-V in C-PCM": 2.9}, {"member": "HF", "ωB97M-V": -26.9, "PBE0-D3(BJ)": -25.4, "r²SCAN-D4": -29.9, "LC-ωPBE-D3(BJ)": -23.7, "CCSD(T)": -26.3, "ωB97M-V in C-PCM": -23.3}, {"member": "H₃PO₄", "ωB97M-V": 15.3, "PBE0-D3(BJ)": 15.3, "r²SCAN-D4": 15.9, "LC-ωPBE-D3(BJ)": 15.0, "CCSD(T)": 15.6, "ωB97M-V in C-PCM": 17.3}], "agreement": {"margin": 4.0, "all methods": {"on_each_member's_sign": {"agree": 2, "disagree": 0, "too_close_to_tell": 1}, "on_each_pair's_order": {"agree": 3, "disagree": 0}}, "PBE0-D3(BJ) against ωB97M-V": {"on_each_member's_sign": {"agree": 2, "disagree": 0, "too_close_to_tell": 1}, "on_each_pair's_order": {"agree": 3, "disagree": 0}, "mean_difference": 0.6, "mean_absolute_difference_as_percent_of_the_mean_size": 4.1, "mean_absolute_difference_in_changes_between_members_as_percent_of_their_mean_size": 3.6}, "r²SCAN-D4 against ωB97M-V": {"on_each_member's_sign": {"agree": 2, "disagree": 0, "too_close_to_tell": 1}, "on_each_pair's_order": {"agree": 3, "disagree": 0}, "mean_difference": -0.933, "mean_absolute_difference_as_percent_of_the_mean_size": 9.1, "mean_absolute_difference_in_changes_between_members_as_percent_of_their_mean_size": 8.5}, "LC-ωPBE-D3(BJ) against ωB97M-V": {"on_each_member's_sign": {"agree": 2, "disagree": 0, "too_close_to_tell": 1}, "on_each_pair's_order": {"agree": 3, "disagree": 0}, "mean_difference": 1.53, "mean_absolute_difference_as_percent_of_the_mean_size": 11.8, "mean_absolute_difference_in_changes_between_members_as_percent_of_their_mean_size": 8.3}, "CCSD(T) against ωB97M-V": {"on_each_member's_sign": {"agree": 2, "disagree": 0, "too_close_to_tell": 1}, "on_each_pair's_order": {"agree": 3, "disagree": 0}, "mean_difference": 0.967, "mean_absolute_difference_as_percent_of_the_mean_size": 6.6, "mean_absolute_difference_in_changes_between_members_as_percent_of_their_mean_size": 4.0}, "ωB97M-V in C-PCM against ωB97M-V": {"on_each_member's_sign": {"agree": 2, "disagree": 0, "too_close_to_tell": 1}, "on_each_pair's_order": {"agree": 3, "disagree": 0}, "mean_difference": 2.2, "mean_absolute_difference_as_percent_of_the_mean_size": 15.0, "mean_absolute_difference_in_changes_between_members_as_percent_of_their_mean_size": 6.2}}}]}